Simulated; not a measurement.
{"material": "amorphous SiO₂/largely crystalline HfO₂ with an oxide layer of 50% La and 50% Mo", "family": "dipole layers between amorphous silica and largely crystalline hafnia", "design": {"dopant": "La", "codopant": "Mo", "share": 50}, "added_cations_1e14_per_cm2": {"La": 3.63, "Mo": 3.63}, "method": "Learned potentials made this structure. NEP89 quenched the two films, and PET-MAD relaxed them, and then, with every mass set to 25 u, melted the middle of the stack at 5000 K, held it at 3200 K for 4.5 ps, cooled it to 1400 K in 9 ps and then to 100 K, and relaxed it. r²SCAN at 500 eV (PAW, Γ point, dipole correction) then relaxed it for up to 12 steps, towards 0.12 eV/Å. Atoms tagged 0 stayed where the potentials put them, and those tagged 2 moved as one body. The undoped stacks' and crystalline oxides' values were calculated beforehand in the DFT code, with the same PAW files. A threshold shift is the vacuum step of a blank, which is the same stack with a layer of HfO₂, less this stack's.", "check_against_measurements": "This method missed its check: for six elements, differences between mean shifts were 0.32 V off, where 0.25 was allowed and predicting no change gives 0.44. That supports a large change's direction, and not its size. The other quantities are unchecked. No measured shift was compared for Mo.", "limits": "There is no silicon channel, gate metal or fixed charge, and the layer was put at the interface by hand. The potentials have no explicit long-range electrostatics. PET-MAD's energies favour large dipoles more than r²SCAN's do, so it probably exaggerates differences between layers. The slab's free faces can set its gap. The melt's height is fixed by an assumed volume for each oxide, which the added thickness mostly repeats.", "note": "This is one small glass. Its step scatters from glass to glass by 0.6 to 1.2 V, depending on the layer, so only the mean of many is a prediction. A state's shares are as the DFT code divides it among the atoms, and another division would give other shares.", "zero_of_the_shifts": "The blank only adds HfO₂ to HfO₂, which should shift nothing, yet its vacuum step lies 0.26 ± 0.05 V from that of the stack with no layer, for an unknown cause. So the zero of these shifts is unsure by about that much, and those from the blank were mostly more negative than the measured ones.", "threshold_shift_of_all_cells_V": {"mean": -0.446, "standard_error": 0.066, "cells": 127, "mean_from_the_stack_with_no_layer": -0.179}, "r2SCAN": {"vacuum_step_hafnia_less_silica_eV": -0.509, "slab_gap_eV": 2.414, "highest_filled_state_shares": {"Si": 0.0, "O": 0.95, "Hf": 0.05, "La": 0.0, "Mo": 0.0}, "lowest_empty_state_shares": {"Si": 0.0, "O": 0.4, "Hf": 0.02, "La": 0.02, "Mo": 0.55}, "threshold_shift_V": -0.757, "largest_force_left_eV_per_angstrom": 0.932, "dopants": {"La": {"effective_coordination_number": 4.86, "oxygen_bond_angstrom": 2.421, "share_of_its_oxygens_on_Si": 0.26, "share_of_its_oxygens_on_Hf": 0.43}, "Mo": {"effective_coordination_number": 4.02, "oxygen_bond_angstrom": 1.778, "share_of_its_oxygens_on_Si": 0.12, "share_of_its_oxygens_on_Hf": 0.31}}, "Si_O_Si_bridges": 44, "oxygens_on_one_Si": 8, "O_O_bonds": 0}, "structure_from_the_learned_potentials": {"cell_angstrom": [10.5, 10.5, 30.0], "elements": "Si O Si O O O O O O Si O O Si O O O Si O O O Si O O O Si O O O O O Si O Si Si Si Si Si Si O O O O O Si Si O O O Si O O Si O Si Si O O Si O Si O O O O Si O O O O O Si O O O O Hf O O O O Hf O O Hf O Hf Hf O O O O O Hf O Hf O Hf O Hf Hf Hf O Hf O Hf O Hf O Hf O O Hf O O Hf O Hf O O O O O O Hf Hf Hf Hf O O O O Hf O O O O O O O O O Hf O O O La O O Mo O Mo O O La O O O Mo La O O La Mo O O O O O O O", "tags": "11010110011110111000000011111010111100011100100100101001100110111001000112222112122212121111211211121212221122211211221112111221122222221111221211111111111111111111111111", "positions_angstrom": [[7.824, 4.049, 9.472], [8.839, 1.169, 13.73], [9.562, 9.841, 6.403], [0.436, 5.845, 10.887], [8.583, 8.67, 5.795], [9.303, 3.871, 10.088], [0.577, 0.05, 12.659], [3.155, 3.699, 7.958], [9.185, 4.072, 5.698], [3.889, 5.578, 11.431], [1.822, 10.119, 10.211], [0.526, 8.283, 11.586], [7.904, 7.247, 9.366], [2.905, 9.26, 7.691], [4.057, 8.807, 9.973], [4.703, 1.508, 10.441], [2.611, 9.014, 9.254], [1.441, 1.63, 7.394], [7.373, 2.01, 5.878], [2.531, 6.176, 7.408], [7.741, 3.559, 6.329], [5.068, 5.57, 7.688], [2.299, 7.861, 5.468], [6.284, 1.317, 8.149], [1.49, 9.574, 11.735], [1.206, 2.814, 9.67], [9.516, 7.46, 9.429], [4.72, 4.323, 11.933], [8.499, 9.799, 12.101], [8.574, 0.166, 7.42], [7.125, 9.53, 11.258], [7.752, 3.458, 7.985], [4.337, 8.624, 11.57], [6.149, 1.56, 9.747], [3.756, 3.739, 16.507], [9.529, 0.523, 12.389], [7.122, 0.737, 6.893], [2.515, 6.272, 5.79], [0.587, 4.054, 7.414], [2.997, 9.249, 12.338], [4.903, 4.725, 15.918], [3.529, 5.522, 9.841], [2.121, 0.061, 5.49], [1.067, 1.28, 5.825], [0.93, 5.213, 12.296], [4.037, 5.784, 5.314], [10.129, 0.573, 5.49], [1.661, 7.696, 9.375], [3.575, 5.255, 8.242], [0.416, 9.106, 6.915], [6.807, 3.015, 10.215], [7.108, 8.424, 6.494], [7.254, 8.065, 10.598], [5.492, 5.781, 6.127], [1.964, 9.177, 6.365], [7.046, 0.321, 10.324], [5.685, 9.408, 12.073], [1.657, 3.068, 8.13], [7.347, 8.009, 8.053], [10.465, 2.96, 10.717], [7.516, 5.662, 9.491], [6.373, 9.893, 6.335], [4.497, 7.037, 11.82], [2.539, 5.535, 12.398], [0.375, 7.324, 10.28], [0.985, 2.749, 5.116], [1.237, 5.369, 5.242], [4.121, 2.272, 16.957], [6.233, 7.219, 5.861], [6.572, 4.59, 5.801], [0.334, 4.105, 5.813], [10.022, 6.394, 18.886], [2.609, 3.959, 15.328], [2.395, 8.141, 23.064], [0.632, 3.207, 24.879], [4.144, 7.027, 23.35], [5.89, 5.62, 22.865], [0.483, 1.561, 21.182], [4.094, 1.327, 21.136], [7.648, 0.4, 24.816], [5.96, 0.507, 20.758], [4.14, 3.211, 24.877], [0.639, 0.398, 24.822], [4.138, 1.776, 23.352], [5.088, 9.35, 19.766], [0.644, 7.024, 23.357], [9.502, 5.497, 20.651], [7.636, 3.21, 24.875], [7.832, 6.787, 21.173], [7.264, 7.076, 16.483], [9.407, 9.328, 19.038], [8.112, 7.191, 13.934], [9.387, 4.36, 24.452], [0.879, 8.736, 17.448], [6.158, 7.769, 20.727], [2.383, 0.364, 22.867], [9.314, 0.361, 20.665], [2.281, 6.66, 19.076], [7.516, 3.056, 18.535], [2.386, 4.359, 24.452], [0.538, 8.189, 19.599], [5.888, 2.892, 23.057], [5.965, 5.63, 17.419], [4.137, 5.651, 24.818], [0.634, 1.774, 23.35], [4.151, 8.459, 24.879], [3.852, 8.021, 18.714], [0.638, 6.88, 21.245], [5.889, 4.361, 24.446], [7.644, 8.46, 24.877], [5.895, 8.144, 23.055], [1.111, 5.097, 18.107], [0.881, 4.552, 20.123], [9.387, 5.62, 22.871], [2.575, 5.536, 20.823], [0.417, 9.606, 21.016], [9.397, 9.612, 24.448], [9.398, 8.142, 23.064], [8.658, 1.306, 18.873], [2.448, 1.48, 19.103], [3.664, 4.012, 20.522], [0.649, 8.456, 24.884], [5.713, 4.068, 18.629], [4.047, 2.635, 19.115], [2.118, 0.409, 20.705], [7.64, 1.776, 23.346], [5.897, 9.609, 24.447], [5.833, 7.023, 18.938], [3.06, 4.332, 17.89], [5.892, 0.367, 22.865], [7.635, 5.652, 24.824], [7.644, 7.027, 23.351], [4.141, 0.4, 24.82], [2.385, 2.888, 23.067], [9.393, 0.366, 22.86], [2.381, 5.616, 22.869], [4.166, 6.982, 17.015], [5.946, 1.566, 19.044], [4.175, 7.037, 21.124], [2.06, 8.832, 15.004], [0.638, 5.649, 24.829], [2.396, 9.609, 24.452], [7.644, 1.53, 21.292], [9.386, 2.894, 23.059], [7.73, 3.729, 14.386], [9.377, 5.455, 15.439], [10.358, 3.07, 14.537], [3.503, 9.63, 17.249], [1.223, 2.538, 15.398], [0.352, 5.738, 13.673], [7.483, 2.051, 14.653], [5.926, 1.702, 13.932], [8.431, 4.047, 19.928], [7.671, 10.059, 17.87], [9.714, 1.593, 11.189], [7.381, 9.504, 20.668], [0.966, 6.128, 16.384], [1.912, 9.732, 16.486], [2.912, 6.473, 15.073], [5.248, 7.604, 14.445], [7.21, 9.64, 15.375], [4.078, 2.272, 12.434], [6.886, 7.946, 14.933], [2.382, 9.156, 19.632], [0.686, 3.616, 12.024], [7.524, 1.786, 16.416], [1.0, 0.829, 16.244], [0.594, 3.473, 16.982], [7.764, 4.562, 17.156], [2.266, 1.807, 14.142]]}, "structure_after_r2SCAN": {"cell_angstrom": [10.5, 10.5, 30.0], "elements": "Si O Si O O O O O O Si O O Si O O O Si O O O Si O O O Si O O O O O Si O Si Si Si Si Si Si O O O O O Si Si O O O Si O O Si O Si Si O O Si O Si O O O O Si O O O O O Si O O O O Hf O O O O Hf O O Hf O Hf Hf O O O O O Hf O Hf O Hf O Hf Hf Hf O Hf O Hf O Hf O Hf O O Hf O O Hf O Hf O O O O O O Hf Hf Hf Hf O O O O Hf O O O O O O O O O Hf O O O La O O Mo O Mo O O La O O O Mo La O O La Mo O O O O O O O", "tags": "11010110011110111000000011111010111100011100100100101001100110111001000112222112122212121111211211121212221122211211221112111221122222221111221211111111111111111111111111", "positions_angstrom": [[7.83, 4.063, 9.472], [9.068, 1.518, 13.616], [9.562, 9.841, 6.403], [0.742, 5.82, 10.946], [8.583, 8.67, 5.795], [9.325, 3.949, 10.066], [0.541, 0.099, 12.604], [3.155, 3.699, 7.958], [9.185, 4.072, 5.698], [4.066, 5.585, 11.358], [1.79, 10.122, 10.15], [0.473, 8.32, 11.544], [7.912, 7.226, 9.373], [2.905, 9.26, 7.691], [4.029, 8.781, 9.985], [4.783, 1.594, 10.543], [2.593, 8.999, 9.241], [1.441, 1.63, 7.394], [7.373, 2.01, 5.878], [2.531, 6.176, 7.408], [7.741, 3.559, 6.329], [5.068, 5.57, 7.688], [2.299, 7.861, 5.468], [6.284, 1.317, 8.149], [1.432, 9.621, 11.678], [1.193, 2.846, 9.663], [9.541, 7.277, 9.468], [5.287, 4.709, 11.783], [8.389, 9.934, 12.246], [8.574, 0.166, 7.42], [7.1, 9.526, 11.299], [7.752, 3.458, 7.985], [4.243, 8.671, 11.591], [6.181, 1.539, 9.758], [4.584, 3.984, 16.493], [9.518, 0.625, 12.342], [7.122, 0.737, 6.893], [2.515, 6.272, 5.79], [0.587, 4.054, 7.414], [2.917, 9.329, 12.326], [5.699, 5.06, 15.984], [3.639, 5.624, 9.802], [2.121, 0.061, 5.49], [1.067, 1.28, 5.825], [1.23, 4.986, 12.25], [4.037, 5.784, 5.314], [10.129, 0.573, 5.49], [1.65, 7.684, 9.346], [3.575, 5.255, 8.242], [0.416, 9.106, 6.915], [6.905, 2.961, 10.236], [7.108, 8.424, 6.494], [7.33, 8.069, 10.636], [5.492, 5.781, 6.127], [1.964, 9.177, 6.365], [7.034, 0.255, 10.288], [5.636, 9.379, 12.055], [1.657, 3.068, 8.13], [7.347, 8.009, 8.053], [10.426, 2.95, 10.674], [7.452, 5.658, 9.474], [6.373, 9.893, 6.335], [4.211, 7.086, 11.986], [2.858, 4.791, 12.107], [0.426, 7.263, 10.306], [0.985, 2.749, 5.116], [1.237, 5.369, 5.242], [5.048, 2.548, 16.967], [6.233, 7.219, 5.861], [6.572, 4.59, 5.801], [0.334, 4.105, 5.813], [10.963, 6.733, 18.936], [3.44, 4.131, 15.303], [3.39, 8.408, 23.114], [1.627, 3.475, 24.929], [5.139, 7.295, 23.401], [6.885, 5.888, 22.915], [1.477, 1.849, 21.212], [5.068, 1.629, 21.168], [8.643, 0.668, 24.866], [6.944, 0.804, 20.819], [5.135, 3.479, 24.927], [1.634, 0.666, 24.872], [5.133, 2.044, 23.402], [6.065, 9.629, 19.955], [1.639, 7.292, 23.407], [10.465, 5.789, 20.705], [8.631, 3.478, 24.925], [8.846, 7.09, 21.228], [8.147, 7.364, 16.549], [10.424, 9.67, 19.014], [9.091, 7.501, 14.03], [10.382, 4.628, 24.502], [2.092, 9.165, 17.563], [7.184, 8.062, 20.792], [3.378, 0.631, 22.917], [10.294, 0.668, 20.67], [3.248, 6.929, 19.125], [8.435, 3.358, 18.582], [3.381, 4.627, 24.502], [1.512, 8.501, 19.639], [6.883, 3.159, 23.107], [6.861, 5.919, 17.484], [5.132, 5.919, 24.868], [1.629, 2.041, 23.4], [5.146, 8.727, 24.929], [4.835, 8.293, 18.923], [1.618, 7.159, 21.296], [6.884, 4.629, 24.496], [8.639, 8.728, 24.927], [6.89, 8.411, 23.106], [2.022, 5.448, 18.135], [1.816, 4.843, 20.131], [10.382, 5.888, 22.921], [3.511, 5.801, 20.868], [1.365, 9.888, 21.062], [10.392, 9.88, 24.498], [10.393, 8.409, 23.114], [9.614, 1.648, 18.868], [3.434, 1.639, 19.089], [4.557, 4.265, 20.512], [1.644, 8.724, 24.934], [6.608, 4.363, 18.67], [4.979, 2.89, 19.124], [3.094, 0.687, 20.772], [8.634, 2.043, 23.396], [6.892, 9.877, 24.497], [6.835, 7.294, 19.025], [3.883, 4.54, 17.884], [6.887, 0.635, 22.915], [8.63, 5.92, 24.874], [8.639, 7.294, 23.401], [5.136, 0.668, 24.87], [3.38, 3.156, 23.117], [10.388, 0.634, 22.911], [3.376, 5.883, 22.919], [5.133, 7.344, 17.141], [6.9, 1.841, 19.087], [5.151, 7.294, 21.144], [3.38, 9.405, 15.216], [1.633, 5.916, 24.879], [3.391, 9.877, 24.502], [8.636, 1.818, 21.329], [10.381, 3.162, 23.109], [8.391, 4.216, 14.469], [10.24, 5.713, 15.557], [10.837, 3.092, 14.812], [4.706, 10.02, 17.534], [1.912, 2.825, 15.418], [0.991, 5.636, 13.677], [8.042, 2.557, 14.72], [6.408, 2.306, 14.16], [9.365, 4.376, 19.946], [8.606, 10.395, 17.883], [9.672, 1.549, 11.024], [8.409, 9.812, 20.662], [1.952, 6.541, 16.427], [3.158, 10.235, 16.728], [3.912, 6.896, 15.274], [6.22, 7.896, 14.448], [8.16, 9.908, 15.484], [4.591, 2.696, 12.517], [7.843, 8.231, 14.99], [3.386, 9.399, 19.812], [0.552, 3.528, 12.053], [8.226, 2.192, 16.452], [2.082, 1.273, 16.426], [1.353, 3.976, 16.92], [8.651, 4.87, 17.216], [2.712, 2.168, 13.964]]}, "run_times": ["melt and quench of 2 cells with the learned potential PET-MAD, 64 runs (170 atoms): 2,538 to 6,444 s each on 4 vCPUs (AMD EPYC, Intel Xeon).", "r²SCAN relaxation, 128 runs (170 atoms): 143 to 1,009 s each on 16 vCPUs (AMD EPYC, Intel Xeon).", "HSE06 single point, 4 runs (170 atoms): 505 to 1,265 s each on 16 vCPUs (AMD EPYC, Intel Xeon)."]}